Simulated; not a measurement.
{"formula": "K2S", "space_group": "Fm-3m", "property": "the band gap in the modified Becke–Johnson potential, a semilocal stand-in for a hybrid", "method": {"name": "the mBJ potential, starting from the crystal as relaxed in r²SCAN+rVV10", "program": "VASP 6.6.1", "run_in": "mBJ", "in_general": "Tran and Blaha's potential (2009) is made for gaps. It is self-consistent on the ground state's structure and magnetic order, without spin–orbit coupling. In our tests against measured gaps, it erred by 0.2 eV without bias for 29 common s–p semiconductors, where r²SCAN was 0.55 too low. mBJ averaged 0.7 too low for wide-gap insulators, 0.4 for empty d shells and 1.3 for copper(I). Open d shells can be far off. VASP gives the potential and its levels, and our own scripts find the band edges.", "caveats": ["The authors of mBJ fitted its two parameters to the measured band gaps of 23 solids, and this crystal may have been among them."]}, "values": {"band_gap_in_mBJ_in_eV": 4.99, "excess_of_the_least_direct_gap_over_the_band_gap_in_mBJ_in_eV": 0.16}, "structure": {"cell": {"a": 7.358}, "sites": [["K", "8c", 0.25, 0.25, 0.25], ["S", "4a", 0, 0, 0]], "relaxed_in": "r²SCAN+rVV10", "starting_structure": "a measured one from the Crystallography Open Database"}, "notes_on_the_results": {"notes": ["Band gap in mBJ, by VASP, on the structure that r²SCAN+rVV10 gave: 4.99 eV, indirect, from X to Γ. The least direct gap is 5.15 eV, at Γ.", "The potential's strength c, which follows from the cell's mean of |∇ρ|/ρ, is 1.35. Becke and Johnson's own potential has c = 1.", "Band gap in r²SCAN+rVV10 itself, by our DFT code in the ground state: 2.69 eV, indirect, from X to Γ."]}, "run_times": {"this_calculation": ["VASP, mBJ ground state and band-edge search (3 atoms, 5×5×5 k-mesh): 56 s on 16 vCPUs (Intel Xeon)."]}}